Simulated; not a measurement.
{"material": "amorphous Sr₀.₈Si₀.₂O₁.₂ on Si", "family": "amorphous insulators on silicon, germanium and other cubic channels", "design": {"channel": "Si", "host": "Sr", "guest": "Si", "share": 0.2, "nitrogen": 0}, "what": "one periodic stack of amorphous Sr₀.₈Si₀.₂O₁.₂ and Si(001), with two interfaces", "formula": "Sr40O76Si98", "method": "A stack is periodic, with two abrupt interfaces on Si(001), and has no native oxide, interlayer, hydrogen or fixed charge. The insulator has just enough extra anions to take the electrons of the faces' cut bonds. The insulator was melted and quenched between the faces by the learned potential PET-MAD, with every mass set to 25 u, under restraints that keep the channel whole, its back bonds free of anions, the anions apart and the film unpolarised. Then r²SCAN relaxed it for up to about eight steps at one k-point, with the channel's inner planes held, and lined up the two sides by the potentials at their atoms. The insulator's edges are medians over 6 cells of the glass alone, which PET-MAD quenched and r²SCAN relaxed. They are from PBE0 with 1/ε∞ of exact exchange, in one snapshot of PET-MAD's zero-point and 300 K vibrations. The channel's edges are HSE06's at r²SCAN's lattice, with the valence edge raised as spin–orbit coupling raises r²SCAN's. The code is our DFT code, but for the channel's lattice and spin–orbit shift and the glass's ε∞, which are VASP's.", "check_against_measurements": {"summary": "This method failed its check, against internal photoemission from one group on 12 channels and photoemission from seven groups on silicon. Between channels, a change in the insulator's conduction edge over the channel's valence edge was 0.68 eV off (root mean square), where 0.5 was allowed and predicting no change gives 0.70. A change of insulator was 0.69 eV off for electrons, against 0.64, and 0.87 for holes, against 0.92. Without silica, both were about twice as far off as predicting no change. Against internal photoemission, the conduction edges of insulators other than silica lay 0.5 eV too low on silicon, on average, and 0.5 eV too high on germanium. Barriers for holes were 0.7 eV too high on average, and Al₂O₃'s and HfO₂'s on silicon 0.9 to 2.3 eV too high. Nine of the alloy channels weren't compared, SiGe among them. The channel's gap, which the barrier for electrons subtracts, is unchecked, as are the density, the permittivity and the bonds.", "properties": {}}, "caveats": ["The potential feels no long-range field, and it sets where the ions near the interface end up, and so the interface's dipole. Melting eight pairs again in r²SCAN moved their mean barriers by up to 0.7 eV, and the standard errors leave that out.", "A stack has a gap if r²SCAN gives it over 0.3 eV at its one k-point. The others are averaged in, and the mean is unsound if they are the majority.", "By our own rule, a cell is partly crystallised if its cations' strongest Bragg peak is over half a perfect crystal's. Glassy ones have 0.15 to 0.4 of it, and some lie between.", "The hybrid's gaps of these glasses can miss those of real films by about 2 eV either way. Silica's is 9.9 eV against a measured 8.9 (Afanas'ev and Stesmans, 2000)."], "this_stack": {"electron_barrier_ev": 1.95, "hole_barrier_ev": 2.021, "r2scan_gap_at_one_k_point_ev": 0.496}, "mean_of_all_stacks": {"electron_barrier_ev": 1.346, "hole_barrier_ev": 2.625, "percent_with_a_gap": 90.0}, "partly_crystallised": false, "strongest_bragg_peak_of_the_cations": 0.271, "mean_atom_of_the_channel_faces": {"bonds_to_insulator_anions": 1.938, "bonds_to_insulator_cations": 0.0, "bonds_along_the_face": 0.125, "share_with_under_four_bonds": 0.0}, "largest_force_left_ev_angstrom": 0.19, "quench_ps": 13.8, "structure_from_learned_potential": {"lattice_angstrom": [[10.88, 0.0, 0.0], [0.0, 10.88, 0.0], [0.0, 0.0, 33.776]], "sites_fractional": [["Si", 0.9663, 0.9788, 0.4033], ["Si", 0.2703, 0.2519, 0.4063], ["Si", 0.9924, 0.4781, 0.4029], ["Si", 0.2801, 0.78, 0.4043], ["Si", 0.4977, 0.9826, 0.3984], ["Si", 0.7733, 0.2754, 0.4], ["Si", 0.4668, 0.4749, 0.41], ["Si", 0.7696, 0.7587, 0.4025], ["Si", 0.1298, 0.3639, 0.3637], ["Si", 0.3829, 0.1271, 0.3626], ["Si", 0.1279, 0.8817, 0.3658], ["Si", 0.3737, 0.6225, 0.3658], ["Si", 0.62, 0.3831, 0.3661], ["Si", 0.8717, 0.1242, 0.3617], ["Si", 0.6305, 0.8645, 0.3605], ["Si", 0.8823, 0.6215, 0.3634], ["Si", 0.0016, 0.2475, 0.3222], ["Si", 0.2509, 0.0039, 0.3232], ["Si", 0.0048, 0.7515, 0.3237], ["Si", 0.2481, 0.4989, 0.3237], ["Si", 0.5048, 0.2539, 0.3228], ["Si", 0.7476, 0.9989, 0.3215], ["Si", 0.4978, 0.7438, 0.3224], ["Si", 0.7491, 0.5025, 0.3235], ["Si", 0.125, 0.125, 0.2818], ["Si", 0.375, 0.375, 0.2818], ["Si", 0.125, 0.625, 0.2818], ["Si", 0.375, 0.875, 0.2818], ["Si", 0.625, 0.125, 0.2818], ["Si", 0.875, 0.375, 0.2818], ["Si", 0.625, 0.625, 0.2818], ["Si", 0.875, 0.875, 0.2818], ["Si", 0.0, 0.0, 0.2416], ["Si", 0.25, 0.25, 0.2416], ["Si", 0.0, 0.5, 0.2416], ["Si", 0.25, 0.75, 0.2416], ["Si", 0.5, 0.0, 0.2416], ["Si", 0.75, 0.25, 0.2416], ["Si", 0.5, 0.5, 0.2416], ["Si", 0.75, 0.75, 0.2416], ["Si", 0.125, 0.375, 0.2013], ["Si", 0.375, 0.125, 0.2013], ["Si", 0.125, 0.875, 0.2013], ["Si", 0.375, 0.625, 0.2013], ["Si", 0.625, 0.375, 0.2013], ["Si", 0.875, 0.125, 0.2013], ["Si", 0.625, 0.875, 0.2013], ["Si", 0.875, 0.625, 0.2013], ["Si", 0.0, 0.25, 0.1611], ["Si", 0.25, 0.0, 0.1611], ["Si", 0.0, 0.75, 0.1611], ["Si", 0.25, 0.5, 0.1611], ["Si", 0.5, 0.25, 0.1611], ["Si", 0.75, 0.0, 0.1611], ["Si", 0.5, 0.75, 0.1611], ["Si", 0.75, 0.5, 0.1611], ["Si", 0.125, 0.125, 0.1208], ["Si", 0.375, 0.375, 0.1208], ["Si", 0.125, 0.625, 0.1208], ["Si", 0.375, 0.875, 0.1208], ["Si", 0.625, 0.125, 0.1208], ["Si", 0.875, 0.375, 0.1208], ["Si", 0.625, 0.625, 0.1208], ["Si", 0.875, 0.875, 0.1208], ["Si", 0.9958, 0.0025, 0.0807], ["Si", 0.251, 0.2506, 0.082], ["Si", 0.996, 0.4988, 0.0803], ["Si", 0.2534, 0.7511, 0.0792], ["Si", 0.4972, 0.0017, 0.08], ["Si", 0.7484, 0.2509, 0.0776], ["Si", 0.4975, 0.5, 0.0793], ["Si", 0.7534, 0.7485, 0.0812], ["Si", 0.1245, 0.3718, 0.0424], ["Si", 0.3703, 0.1278, 0.0401], ["Si", 0.1259, 0.884, 0.041], ["Si", 0.3748, 0.6235, 0.037], ["Si", 0.6112, 0.3692, 0.0371], ["Si", 0.8754, 0.1226, 0.0375], ["Si", 0.6299, 0.8764, 0.0432], ["Si", 0.8668, 0.6186, 0.0387], ["Si", 0.0444, 0.2133, 0.0024], ["Si", 0.2064, 0.0509, 0.0012], ["Si", 0.0302, 0.7231, 0.0063], ["Si", 0.2394, 0.4906, 0.9968], ["Si", 0.4566, 0.2707, 0.9939], ["Si", 0.7526, 0.9853, 0.9978], ["Si", 0.5257, 0.7416, 0.0017], ["Si", 0.7121, 0.5133, 0.9972], ["O", 0.2396, 0.7472, 0.4486], ["O", 0.4206, 0.9247, 0.5104], ["O", 0.2175, 0.1316, 0.8028], ["O", 0.9561, 0.9362, 0.9101], ["O", 0.5832, 0.1687, 0.5042], ["Sr", 0.3936, 0.5392, 0.7193], ["Sr", 0.8616, 0.1427, 0.9229], ["Sr", 0.0162, 0.2935, 0.4739], ["O", 0.9467, 0.8731, 0.5076], ["O", 0.3611, 0.368, 0.4204], ["O", 0.4651, 0.2187, 0.9497], ["O", 0.8915, 0.9461, 0.6852], ["Sr", 0.6659, 0.855, 0.6863], ["Sr", 0.083, 0.9741, 0.8497], ["O", 0.7103, 0.8424, 0.7555], ["O", 0.718, 0.4249, 0.6603], ["O", 0.1479, 0.0024, 0.6841], ["Sr", 0.4695, 0.3902, 0.8397], ["O", 0.8532, 0.2493, 0.7966], ["O", 0.6383, 0.1354, 0.7253], ["O", 0.18, 0.3637, 0.5187], ["O", 0.351, 0.3764, 0.9934], ["Sr", 0.1036, 0.3135, 0.8134], ["O", 0.6898, 0.0521, 0.9611], ["Sr", 0.2666, 0.7951, 0.9505], ["O", 0.2135, 0.4067, 0.7496], ["O", 0.5109, 0.4129, 0.5563], ["O", 0.7399, 0.1693, 0.862], ["Sr", 0.3831, 0.2494, 0.7555], ["O", 0.7631, 0.4467, 0.9589], ["Sr", 0.6498, 0.3971, 0.5011], ["Sr", 0.9658, 0.4988, 0.9431], ["Sr", 0.1587, 0.6198, 0.7779], ["O", 0.3072, 0.0155, 0.8662], ["Si", 0.6349, 0.5505, 0.6661], ["O", 0.2585, 0.693, 0.6852], ["O", 0.7667, 0.0235, 0.4861], ["Si", 0.8591, 0.151, 0.8334], ["Sr", 0.0146, 0.4476, 0.5556], ["O", 0.0813, 0.7689, 0.7309], ["Sr", 0.5165, 0.7466, 0.4737], ["O", 0.8728, 0.0124, 0.8153], ["Sr", 0.8887, 0.5579, 0.63], ["O", 0.0208, 0.7472, 0.957], ["Sr", 0.6042, 0.6419, 0.7857], ["O", 0.6419, 0.7422, 0.5321], ["Si", 0.6573, 0.1116, 0.468], ["O", 0.0042, 0.0202, 0.6202], ["O", 0.118, 0.7488, 0.8361], ["Sr", 0.3309, 0.0084, 0.6333], ["Sr", 0.2447, 0.2583, 0.922], ["O", 0.0284, 0.5825, 0.6853], ["Sr", 0.6112, 0.9499, 0.5492], ["O", 0.9519, 0.6447, 0.5693], ["Sr", 0.8318, 0.2079, 0.646], ["Sr", 0.1063, 0.1747, 0.5796], ["O", 0.5727, 0.0301, 0.4381], ["Sr", 0.302, 0.8795, 0.7325], ["O", 0.2463, 0.0235, 0.956], ["O", 0.723, 0.2243, 0.4435], ["O", 0.139, 0.6218, 0.0045], ["O", 0.3917, 0.9716, 0.7916], ["Si", 0.9029, 0.829, 0.9375], ["Sr", 0.3749, 0.2596, 0.5285], ["O", 0.2224, 0.1796, 0.4448], ["O", 0.495, 0.5254, 0.4541], ["Sr", 0.0299, 0.8394, 0.5747], ["Sr", 0.796, 0.4232, 0.8439], ["O", 0.5236, 0.4148, 0.7694], ["Si", 0.9182, 0.0085, 0.4927], ["O", 0.0593, 0.5101, 0.4437], ["O", 0.8836, 0.3704, 0.414], ["O", 0.6905, 0.6646, 0.6396], ["O", 0.8505, 0.8824, 0.9806], ["Sr", 0.3661, 0.7986, 0.8383], ["Sr", 0.6239, 0.9917, 0.806], ["O", 0.4351, 0.8628, 0.5866], ["O", 0.9956, 0.338, 0.6178], ["Sr", 0.8989, 0.7063, 0.847], ["O", 0.9818, 0.1815, 0.8604], ["Sr", 0.5879, 0.6891, 0.9049], ["O", 0.6199, 0.5473, 0.8519], ["O", 0.4947, 0.5219, 0.6522], ["O", 0.817, 0.7315, 0.9162], ["O", 0.3902, 0.8869, 0.4159], ["O", 0.219, 0.9185, 0.5513], ["Sr", 0.1904, 0.5674, 0.8822], ["Si", 0.5442, 0.1113, 0.6883], ["Sr", 0.2521, 0.5469, 0.4824], ["O", 0.9767, 0.1144, 0.52], ["O", 0.6186, 0.6296, 0.9854], ["O", 0.9898, 0.0348, 0.4487], ["O", 0.1977, 0.4804, 0.9502], ["Si", 0.0245, 0.9509, 0.6628], ["O", 0.3572, 0.6937, 0.8995], ["Si", 0.1125, 0.7077, 0.6874], ["O", 0.0241, 0.2596, 0.9569], ["Sr", 0.8658, 0.0693, 0.7436], ["Sr", 0.5152, 0.63, 0.5811], ["O", 0.9716, 0.5115, 0.8743], ["Sr", 0.5137, 0.019, 0.9137], ["Sr", 0.4915, 0.3134, 0.6224], ["O", 0.3438, 0.703, 0.5334], ["O", 0.6443, 0.5968, 0.7123], ["O", 0.6166, 0.1156, 0.6453], ["Sr", 0.838, 0.6695, 0.5056], ["O", 0.5698, 0.8687, 0.8613], ["O", 0.7149, 0.7051, 0.4425], ["Sr", 0.7284, 0.3624, 0.7388], ["O", 0.3684, 0.6888, 0.7729], ["O", 0.4773, 0.9736, 0.6912], ["Si", 0.3425, 0.0762, 0.8231], ["O", 0.8564, 0.4331, 0.5094], ["Sr", 0.8641, 0.6986, 0.735], ["Si", 0.3508, 0.8482, 0.5464], ["O", 0.8706, 0.8679, 0.4127], ["O", 0.4839, 0.8231, 0.9645], ["O", 0.8407, 0.5715, 0.7893], ["O", 0.4558, 0.1727, 0.8259], ["O", 0.3236, 0.1861, 0.5928], ["O", 0.4317, 0.2114, 0.6866], ["O", 0.9096, 0.2552, 0.708], ["Sr", 0.2171, 0.9659, 0.4757], ["O", 0.0566, 0.8008, 0.6515], ["Sr", 0.0871, 0.3568, 0.6898], ["O", 0.2575, 0.375, 0.8605]]}, "structure_after_r2scan": {"lattice_angstrom": [[10.88, 0.0, 0.0], [0.0, 10.88, 0.0], [0.0, 0.0, 33.776]], "sites_fractional": [["Si", 0.9646, 0.981, 0.4024], ["Si", 0.2708, 0.2546, 0.406], ["Si", 0.9935, 0.4791, 0.4008], ["Si", 0.2775, 0.7827, 0.403], ["Si", 0.4964, 0.9848, 0.3972], ["Si", 0.7727, 0.2779, 0.3985], ["Si", 0.4655, 0.4801, 0.4082], ["Si", 0.7688, 0.7604, 0.4015], ["Si", 0.131, 0.3631, 0.3629], ["Si", 0.3814, 0.1297, 0.3621], ["Si", 0.1265, 0.885, 0.365], ["Si", 0.3714, 0.6249, 0.3646], ["Si", 0.6192, 0.3858, 0.3653], ["Si", 0.8709, 0.1257, 0.3609], ["Si", 0.6294, 0.8663, 0.36], ["Si", 0.8821, 0.6236, 0.3629], ["Si", 0.0018, 0.2482, 0.3215], ["Si", 0.2517, 0.0045, 0.3225], ["Si", 0.0049, 0.7526, 0.3232], ["Si", 0.2477, 0.4986, 0.3229], ["Si", 0.505, 0.2544, 0.3223], ["Si", 0.7476, 0.9991, 0.321], ["Si", 0.4978, 0.7448, 0.3219], ["Si", 0.7502, 0.5034, 0.323], ["Si", 0.125, 0.125, 0.2818], ["Si", 0.375, 0.375, 0.2818], ["Si", 0.125, 0.625, 0.2818], ["Si", 0.375, 0.875, 0.2818], ["Si", 0.625, 0.125, 0.2818], ["Si", 0.875, 0.375, 0.2818], ["Si", 0.625, 0.625, 0.2818], ["Si", 0.875, 0.875, 0.2818], ["Si", 0.0, 0.0, 0.2416], ["Si", 0.25, 0.25, 0.2416], ["Si", 0.0, 0.5, 0.2416], ["Si", 0.25, 0.75, 0.2416], ["Si", 0.5, 0.0, 0.2416], ["Si", 0.75, 0.25, 0.2416], ["Si", 0.5, 0.5, 0.2416], ["Si", 0.75, 0.75, 0.2416], ["Si", 0.125, 0.375, 0.2013], ["Si", 0.375, 0.125, 0.2013], ["Si", 0.125, 0.875, 0.2013], ["Si", 0.375, 0.625, 0.2013], ["Si", 0.625, 0.375, 0.2013], ["Si", 0.875, 0.125, 0.2013], ["Si", 0.625, 0.875, 0.2013], ["Si", 0.875, 0.625, 0.2013], ["Si", 0.0, 0.25, 0.1611], ["Si", 0.25, 0.0, 0.1611], ["Si", 0.0, 0.75, 0.1611], ["Si", 0.25, 0.5, 0.1611], ["Si", 0.5, 0.25, 0.1611], ["Si", 0.75, 0.0, 0.1611], ["Si", 0.5, 0.75, 0.1611], ["Si", 0.75, 0.5, 0.1611], ["Si", 0.125, 0.125, 0.1208], ["Si", 0.375, 0.375, 0.1208], ["Si", 0.125, 0.625, 0.1208], ["Si", 0.375, 0.875, 0.1208], ["Si", 0.625, 0.125, 0.1208], ["Si", 0.875, 0.375, 0.1208], ["Si", 0.625, 0.625, 0.1208], ["Si", 0.875, 0.875, 0.1208], ["Si", 0.9968, 0.9988, 0.0801], ["Si", 0.2486, 0.2516, 0.0815], ["Si", 0.9963, 0.4952, 0.0798], ["Si", 0.2475, 0.7576, 0.0812], ["Si", 0.4955, 0.0068, 0.079], ["Si", 0.7469, 0.2497, 0.0771], ["Si", 0.5009, 0.4966, 0.0807], ["Si", 0.7581, 0.7454, 0.0803], ["Si", 0.1112, 0.3582, 0.0408], ["Si", 0.3667, 0.1362, 0.0378], ["Si", 0.1283, 0.8818, 0.0389], ["Si", 0.3941, 0.6487, 0.0464], ["Si", 0.6103, 0.3716, 0.0363], ["Si", 0.8702, 0.1144, 0.0372], ["Si", 0.6296, 0.8754, 0.0442], ["Si", 0.8747, 0.6132, 0.0365], ["Si", 0.0352, 0.1983, 0.0004], ["Si", 0.2078, 0.0503, 0.9993], ["Si", 0.0522, 0.7048, 0.0065], ["Si", 0.2127, 0.4666, 0.9911], ["Si", 0.4403, 0.2989, 0.9945], ["Si", 0.7522, 0.9775, 0.9967], ["Si", 0.5258, 0.7461, 0.0017], ["Si", 0.7087, 0.5158, 0.9965], ["O", 0.2361, 0.7512, 0.4474], ["O", 0.4194, 0.934, 0.5092], ["O", 0.2343, 0.1228, 0.7955], ["O", 0.9683, 0.9056, 0.9064], ["O", 0.5819, 0.1729, 0.5027], ["Sr", 0.409, 0.5423, 0.7165], ["Sr", 0.8619, 0.1085, 0.9201], ["Sr", 0.015, 0.2974, 0.4725], ["O", 0.9492, 0.8785, 0.5064], ["O", 0.3636, 0.3704, 0.4186], ["O", 0.432, 0.2473, 0.9502], ["O", 0.9043, 0.9387, 0.6883], ["Sr", 0.6704, 0.8604, 0.6893], ["Sr", 0.0931, 0.9586, 0.8452], ["O", 0.7173, 0.8505, 0.7589], ["O", 0.7343, 0.4426, 0.6604], ["O", 0.1589, 0.0006, 0.6824], ["Sr", 0.4687, 0.399, 0.8383], ["O", 0.8866, 0.2525, 0.7964], ["O", 0.6698, 0.1426, 0.7104], ["O", 0.1741, 0.3688, 0.5176], ["O", 0.3592, 0.4328, 0.998], ["Sr", 0.1157, 0.3058, 0.8036], ["O", 0.6831, 0.0475, 0.9615], ["Sr", 0.2634, 0.7954, 0.9471], ["O", 0.2343, 0.4055, 0.7461], ["O", 0.5022, 0.4236, 0.5508], ["O", 0.7632, 0.1758, 0.8593], ["Sr", 0.4046, 0.2515, 0.7522], ["O", 0.7409, 0.4497, 0.9561], ["Sr", 0.6465, 0.4024, 0.4975], ["Sr", 0.9415, 0.4828, 0.9373], ["Sr", 0.1758, 0.6143, 0.7761], ["O", 0.3079, 0.0256, 0.8644], ["Si", 0.6449, 0.5647, 0.6633], ["O", 0.2731, 0.6972, 0.6841], ["O", 0.7654, 0.0265, 0.4847], ["Si", 0.8863, 0.1533, 0.8328], ["Sr", 0.0081, 0.45, 0.5548], ["O", 0.0999, 0.7729, 0.7313], ["Sr", 0.5167, 0.7559, 0.473], ["O", 0.8891, 0.0145, 0.8142], ["Sr", 0.9036, 0.5769, 0.631], ["O", 0.03, 0.7277, 0.9578], ["Sr", 0.612, 0.6457, 0.783], ["O", 0.6423, 0.7557, 0.531], ["Si", 0.6559, 0.1146, 0.4668], ["O", 0.0052, 0.019, 0.6212], ["O", 0.1248, 0.7368, 0.8346], ["Sr", 0.3351, 0.0152, 0.6312], ["Sr", 0.2108, 0.2324, 0.9086], ["O", 0.0446, 0.5844, 0.687], ["Sr", 0.6082, 0.9639, 0.5503], ["O", 0.9557, 0.6501, 0.5676], ["Sr", 0.8302, 0.2218, 0.6475], ["Sr", 0.1027, 0.177, 0.579], ["O", 0.571, 0.0324, 0.4369], ["Sr", 0.3148, 0.8858, 0.7326], ["O", 0.2495, 0.0216, 0.9539], ["O", 0.7215, 0.2269, 0.4419], ["O", 0.1833, 0.6173, 0.0019], ["O", 0.4131, 0.9648, 0.7938], ["Si", 0.9118, 0.8088, 0.9373], ["Sr", 0.3681, 0.2629, 0.5243], ["O", 0.2253, 0.1854, 0.4455], ["O", 0.4927, 0.5333, 0.452], ["Sr", 0.0306, 0.8455, 0.5735], ["Sr", 0.7896, 0.419, 0.8385], ["O", 0.5433, 0.417, 0.7683], ["Si", 0.9166, 0.0131, 0.4916], ["O", 0.0614, 0.5115, 0.4415], ["O", 0.8834, 0.3727, 0.4121], ["O", 0.7009, 0.6787, 0.6372], ["O", 0.8533, 0.8813, 0.9762], ["Sr", 0.3796, 0.793, 0.8393], ["Sr", 0.6402, 0.9929, 0.8149], ["O", 0.4333, 0.8691, 0.5851], ["O", 0.9984, 0.3432, 0.6177], ["Sr", 0.9011, 0.6965, 0.8461], ["O", 0.0093, 0.17, 0.8611], ["Sr", 0.591, 0.6854, 0.9067], ["O", 0.6217, 0.559, 0.8498], ["O", 0.5073, 0.5293, 0.6483], ["O", 0.8262, 0.707, 0.9177], ["O", 0.3888, 0.8886, 0.4141], ["O", 0.2177, 0.9273, 0.5498], ["Sr", 0.1839, 0.5589, 0.8811], ["Si", 0.5562, 0.1218, 0.6793], ["Sr", 0.2514, 0.5537, 0.4825], ["O", 0.9729, 0.12, 0.5191], ["O", 0.6178, 0.636, 0.9862], ["O", 0.9876, 0.0397, 0.4474], ["O", 0.1701, 0.4461, 0.9464], ["Si", 0.0326, 0.9483, 0.6632], ["O", 0.3558, 0.6813, 0.8991], ["Si", 0.1272, 0.7104, 0.6877], ["O", 0.0068, 0.2389, 0.9547], ["Sr", 0.8703, 0.0795, 0.7423], ["Sr", 0.5165, 0.6409, 0.5788], ["O", 0.9648, 0.5029, 0.8699], ["Sr", 0.4918, 0.024, 0.9216], ["Sr", 0.4893, 0.323, 0.6163], ["O", 0.3424, 0.7123, 0.5313], ["O", 0.6456, 0.6148, 0.7094], ["O", 0.611, 0.1246, 0.6336], ["Sr", 0.8362, 0.6767, 0.505], ["O", 0.5692, 0.8799, 0.8702], ["O", 0.7137, 0.7069, 0.4415], ["Sr", 0.7512, 0.3871, 0.7357], ["O", 0.38, 0.6893, 0.7724], ["O", 0.4874, 0.987, 0.687], ["Si", 0.3544, 0.0761, 0.8208], ["O", 0.8534, 0.4398, 0.5075], ["Sr", 0.8801, 0.7188, 0.7364], ["Si", 0.3495, 0.8567, 0.5448], ["O", 0.8692, 0.8701, 0.4118], ["O", 0.4755, 0.8242, 0.9651], ["O", 0.8388, 0.5689, 0.7845], ["O", 0.4636, 0.178, 0.8239], ["O", 0.3197, 0.1942, 0.59], ["O", 0.4482, 0.226, 0.6825], ["O", 0.925, 0.2658, 0.708], ["Sr", 0.2138, 0.9683, 0.4749], ["O", 0.0643, 0.7979, 0.6515], ["Sr", 0.1016, 0.3604, 0.6866], ["O", 0.254, 0.3768, 0.8534]]}, "definitions": "The barrier for holes is the channel's valence edge less the insulator's, and that for electrons is the insulator's conduction edge less the channel's. By our own rule, the glass's valence edge passes over one filled level for every 20 anions, which in oxides usually puts it 0.2 to 0.7 eV under the highest, and with nitrogen can put it further. Its conduction edge passes over up to as many empty levels that are spread over fewer than ten atoms.", "run_times": ["r²SCAN and HSE06 on the channel's crystal in our DFT code (8 atoms): 26 s on 16 vCPUs (Intel Xeon).", "melt, quench and vibrations of the glass with PET-MAD, 6 runs (99 atoms): 1,245 to 2,985 s each on 4 vCPUs (AMD EPYC).", "r²SCAN relaxation of the glass in our DFT code, 6 runs (99 atoms): 154 to 745 s each on 16 vCPUs (AMD EPYC, Intel Xeon).", "levels of the glass in our DFT code, once with HSE06 and twice with dielectric-dependent PBE0, 6 runs (99 atoms): 181 to 401 s each on 16 vCPUs (AMD EPYC, Intel Xeon).", "melt and quench of the insulator on the channel with PET-MAD, 10 runs (214 atoms): 518 to 1,277 s each on 16 vCPUs (AMD EPYC, Intel Xeon).", "r²SCAN relaxation of the stack in our DFT code, 10 runs (214 atoms): 143 to 345 s each on 16 vCPUs (AMD EPYC, Intel Xeon)."]}